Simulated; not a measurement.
{"formula": "CdZnSi2P4", "space_group": "I-4", "property": "Seebeck coefficient against doping and temperature", "of": {"carriers": "electrons"}, "method": {"name": "Boltzmann equation at a constant relaxation time, on r²SCAN's bands with spin–orbit coupling", "program": "The DFT code and BoltzTraP2 26.3.1"}, "notes": ["BoltzTraP2 interpolated the bands from 402 k-points that symmetry leaves distinct, and misses further points near the edges by about 1 meV.", "Each mass is that of one parabolic band with as many electrons and the same conductivity or Seebeck coefficient.", "The values without an axis are for grains of all orientations side by side.", "While one sign of carrier conducts, the coefficient depends on how the relaxation time changes with energy, and not on its length. The second set of values has scattering in proportion to the density of states, which in doped crystals missed measurements by more, nearly always falling short, and sometimes had the wrong sign.", "Doping only moves the Fermi level in the static crystal's bands, which is crude at 10²¹ per cm³. Phonon drag and polarons are left out, and whether the crystal can be so doped or so heated isn't calculated.", "The remaining notes are on the crystal's structure and ground state.", "The gap in r²SCAN is typically 20 to 30% too narrow, by our tests."], "caution": "Some of these results are doubtful; see the notes after them.", "values": {"net_doping_per_cm3": [1e+18, 1e+19, 1e+20, 1e+21], "seebeck_coefficient_microvolt_per_K": {"300 K": [-429, -244, -125, -38], "600 K": [-572, -378, -204, -76], "900 K": [-647, -450, -261, -111]}, "seebeck_coefficient_with_scattering_by_density_of_states_microvolt_per_K": {"300 K": [-349, -162, -45, -12], "600 K": [-459, -266, -109, -27], "900 K": [-536, -340, -163, -45]}, "seebeck_coefficient_by_axis_microvolt_per_K": {"a": {"300 K": [-420, -234, -114, -38], "600 K": [-558, -364, -193, -77], "900 K": [-636, -439, -254, -114]}, "c": {"300 K": [-478, -295, -157, -38], "600 K": [-620, -423, -232, -74], "900 K": [-673, -475, -279, -105]}}, "conductivity_over_relaxation_time_1e18_per_ohm_m_s": {"300 K": [0.065, 0.65, 6.5, 55], "600 K": [0.064, 0.64, 6.3, 54], "900 K": [0.061, 0.61, 6.0, 52]}, "conductivity_over_relaxation_time_by_axis_1e18_per_ohm_m_s": {"a": {"300 K": [0.083, 0.81, 7.4, 54], "600 K": [0.073, 0.73, 6.8, 53], "900 K": [0.066, 0.65, 6.3, 52]}, "c": {"300 K": [0.03, 0.32, 4.9, 58], "600 K": [0.045, 0.46, 5.3, 56], "900 K": [0.052, 0.52, 5.4, 52]}}, "undoped_seebeck_coefficient_microvolt_per_K": {"900 K": -282}, "undoped_seebeck_coefficient_with_scattering_by_density_of_states_microvolt_per_K": {"900 K": -727}, "undoped_seebeck_coefficient_by_axis_microvolt_per_K": {"a": {"900 K": -340}, "c": {"900 K": -154}}, "undoped_conductivity_over_relaxation_time_1e18_per_ohm_m_s": {"900 K": 0.00025}, "undoped_conductivity_over_relaxation_time_by_axis_1e18_per_ohm_m_s": {"a": {"900 K": 0.00026}, "c": {"900 K": 0.00023}}, "undoped_carriers_of_each_sign_per_cm3": {"900 K": 2600000000000000.0}, "fermi_level_above_the_conduction_band_bottom_eV": {"300 K": [-0.06, 0.01, 0.12, 0.35], "600 K": [-0.19, -0.06, 0.08, 0.33], "900 K": [-0.35, -0.17, 0.03, 0.31]}, "conductivity_mass_in_electron_masses": {"300 K": [0.43, 0.43, 0.43, 0.51], "600 K": [0.44, 0.44, 0.44, 0.52], "900 K": [0.46, 0.46, 0.47, 0.54]}, "seebeck_mass_in_electron_masses": {"300 K": [0.6, 0.65, 1.0, 1.3], "600 K": [0.92, 0.94, 1.1, 1.3], "900 K": [1.1, 1.1, 1.2, 1.4]}, "highest_power_factor_over_relaxation_time_1e10_W_per_m_K2_s": {"300 K": 11, "600 K": 33, "900 K": 64}, "doping_at_that_power_factor_per_cm3": {"300 K": 2e+20, "600 K": 4e+20, "900 K": 1e+21}, "seebeck_coefficient_at_that_power_factor_microvolt_per_K": {"300 K": -95, "600 K": -124, "900 K": -111}, "with_a_coefficient_of_at_least_100_microvolt_per_K": {"highest_power_factor_over_relaxation_time_1e10_W_per_m_K2_s": {"300 K": 11}, "doping_at_that_power_factor_per_cm3": {"300 K": 2e+20}, "seebeck_coefficient_at_that_power_factor_microvolt_per_K": {"300 K": -101}}, "gap_of_these_bands_eV": 1.71}, "structure": {"cell": {"a": 5.527, "c": 10.512}, "sites": [["Cd", "2a", 0, 0, 0], ["Zn", "2c", 0, 0.5, 0.25], ["Si", "2b", 0, 0, 0.5], ["Si", "2d", 0, 0.5, 0.75], ["P", "8g", 0.2183, 0.2385, 0.6304]], "relaxed_in": "r²SCAN", "starting_structure": "a calculated one from the Open Quantum Materials Database"}, "ground_state": {"method": "r²SCAN", "program": "dft", "energy_above_hull_meV_per_atom": 14, "magnetic_order": "none"}, "notes_on_the_results": {"notes": ["The bands have a gap of 1.71 eV, against a gap of 1.71 eV without spin–orbit coupling.", "Within 0.3 eV of their bottom, the conduction bands have minima at Γ (one valley) and at a point near k = (0.18, 0, 0.99) (4 valleys, 0.10 eV higher). Here k is in the reciprocal axes of the conventional cell. Valleys with a barrier of under 15 meV between them count as one.", "The undoped values hang on the gap, and the coefficient above all on the assumption that electrons and holes have the same relaxation time. At 900 K they hold only for a perfect crystal, since a real one's defects can outnumber so few carriers. At 900 K the coefficient can be tens of μV/K off, since the sums count no state over 18 kT from the Fermi level. At 300 and 600 K the gap is too wide for the sums to give them.", "The highest power factor is sought among the dopings of 10¹⁷ to 10²¹ per cm³ that give the coefficient the carriers' own sign, and leave the Fermi level within 0.5 eV of the gap. At 900 K it is still rising at one of those limits. At 300 K its coefficient is under 100 μV/K in size, so the carriers' own conduction of heat would leave a poor thermoelectric."], "on_the_method": {"known_error": "In our only tests with gaps over 1 eV in r²SCAN, on three oxides and TiCoSb, whose gaps reach 2.2 eV, it fell short of all 14 measured coefficients, typically by a third."}}, "run_times": {"this_property": ["r²SCAN+SOC single point with band energies, 3 runs (8 atoms, 4×4×4 k-mesh): from 11 s (bands at 39 k-points) to 44 s (bands at 260 k-points) on 16 vCPUs (AMD EPYC), summing to 81 s.", "BoltzTraP2, band interpolation and Boltzmann transport (8 atoms, 16 bands, 402 irreducible k-points): 7 s on 4 vCPUs (Intel Xeon).", "BoltzTraP2, band interpolation and search for valleys (8 atoms, 16 bands, 402 irreducible k-points): 4 s on 4 vCPUs (Intel Xeon).", "Together these used 22 vCPU-minutes."]}}